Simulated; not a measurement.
{"formula": "LiCuPdO4", "space_group": "Imma", "property": "relaxed structure and formation energy", "method": {"name": "r²SCAN", "program": "dft", "known_error": "On oxides and halides in our tests, it missed measured formation enthalpies by 0.07 eV per atom and volumes by 1% on average. Its competing phases and elements may have used any of our builds. Put on one zero, their energies agreed within 0.13 meV per atom in nine of ten, but about one magnetic run in fifty ended in another state."}, "notes": ["The hull is built from a list of measured and predicted phases of these elements, in the same method. Most of those were relaxed by a learned potential and then loosely by DFT, which in a few left the potential's cell as it was.", "In our tests the cohesive energies of 22 transition metals missed by 0.4 eV per atom on average, and a compound carries its elements' errors in proportion.", "A label such as O1 counts that element's sites, in the structure's order.", "The formation energy is relative to bcc Li, fcc Cu, fcc Pd (ferromagnetic in r²SCAN, unlike the real metal; the moments lower that metal by about 10 meV per Pd atom) and O₂ molecules.", "Our list of phases has no other structure of this formula, so none was compared.", "r²SCAN binds monovalent Cu in oxides too weakly against divalent Cu and the metal, by about 0.1 eV for each Cu atom in our test against measurement. So it makes Cu₂O unstable against CuO and Cu, though the real one is stable.", "Its gap is called direct or indirect in the zone of the magnetic cell, which is twice as large as the crystal's primitive cell and folds its bands.", "r²SCAN can choose the wrong magnetic order, or give one to a crystal that really has none."], "caution": "Some of these results are doubtful; see the notes after them.", "values": {"formation_energy_eV_per_atom": -0.975, "energy_above_hull_meV_per_atom": 0, "cohesive_energy_eV_per_atom": 3.97, "band_gap_eV": 0.81, "gap_is_direct": false, "least_direct_gap_eV": 0.84, "density_g_per_cm3": 5.48, "volume_Å3_per_atom": 10.42, "magnetic_order": "antiferromagnetic", "kind_of_order_is_decided_in_this_method": true, "net_moment_μB_per_formula_unit": 0.0, "dimensions_of_bonding": 3, "is_polar": false, "nearest_neighbours_Å": {"Li–O": 1.97, "Cu–O": 1.98, "Pd–O": 2.0}, "neighbours": {"Li": "4 O (2 at 1.97 and 2 at 2.00 Å) [LiO₄ tetrahedron, angles 104 to 114°]", "Cu": "6 O (4 at 1.98 and 2 at 1.99 Å) [CuO₆ octahedron, angles 84 to 96°]", "Pd": "6 O at 2.00 Å [PdO₆ octahedron, angles 83 to 97°]", "O1": "1 Li at 1.97 Å, 2 Cu at 1.98 Å and 1 Pd at 2.00 Å", "O2": "1 Cu at 1.99 Å, 2 Pd at 2.00 Å and 1 Li at 2.00 Å"}, "shortest_distances_of_other_pairs_Å": {"Cu–Cu": 2.91, "Cu–Pd": 2.96, "Pd–Pd": 2.99, "Li–Pd": 3.42, "Li–Cu": 3.46, "Li–Li": 3.5}, "lowest_mixture_of_other_formulas": [{"formula": "Li4Pd5O12", "space_group": "C2/c", "share_of_atoms": 0.6, "formation_energy_eV_per_atom": -1.047, "structure_is_from": "our own calculations"}, {"formula": "Cu3O4", "space_group": "P2_1/c", "share_of_atoms": 0.267, "formation_energy_eV_per_atom": -0.668, "structure_is_by_analogy": true}, {"formula": "LiCuO2", "space_group": "P2_1/c", "share_of_atoms": 0.114, "formation_energy_eV_per_atom": -1.28, "structure_is_from": "OQMD"}, {"formula": "O2", "space_group": "C2/m", "share_of_atoms": 0.019, "formation_energy_eV_per_atom": -0.028, "structure_is_from": "the Materials Project"}], "energy_above_that_mixture_meV_per_atom": -21}, "structure": {"cell": {"a": 5.823, "b": 5.977, "c": 8.385}, "sites": [["Li", "4e", 0, 0.25, 0.6337], ["Cu", "4c", 0.25, 0.25, 0.25], ["Pd", "4a", 0, 0, 0], ["O", "8h", 0, 0.0255, 0.2377], ["O", "8i", 0.228, 0.25, 0.0126]], "relaxed_in": "r²SCAN", "before_relaxation": {"source": "a calculated one from the Alexandria database", "space_group": "Imma", "cell": {"a": 5.892, "b": 6.071, "c": 8.597}, "sites": [["Li", "4e", 0, 0.25, 0.6364], ["Cu", "4c", 0.25, 0.25, 0.25], ["Pd", "4a", 0, 0, 0], ["O", "8h", 0, 0.0278, 0.235], ["O", "8i", 0.2283, 0.25, 0.0098]]}}, "notes_on_the_results": {"notes": ["DFT reaches this structure both by itself and after a learned potential has taken the relaxation's first steps. No distortion of lower symmetry was looked for, except any that an order of spins or orbitals brings, so the crystal may be unstable against one.", "Through its 4 O, Li shares corners with 6 Cu and 6 Pd. Through its 6 O, Cu shares edges with 2 Cu and 4 Pd, and corners with 6 Li. Through its 6 O, Pd shares edges with 4 Cu and 2 Pd, and corners with 6 Li.", "Without a U, the gap in r²SCAN of a compound with moments on an open d shell can be several times too narrow."]}, "run_times": {"relaxation_and_ground_state": ["The learned potential PET-MAD, first guess at the structure, which DFT may not use (14 atoms): 12 s on 4 vCPUs (AMD EPYC).", "r²SCAN single point, 6 runs (14 atoms): from 11 s (4×4×4 k-mesh, spin-polarised) to 19 s (5×5×5 k-mesh, spin-polarised, light settings) on 4 vCPUs (Intel Xeon), summing to 86 s.", "r²SCAN single point, 10 runs (spin-polarised): from 12 s (28 atoms, 64 k-points, light settings) to 32 s (28 atoms, 150 k-points) on 16 vCPUs (Intel Xeon), summing to 3.2 min.", "r²SCAN relaxation, 2 runs (14 atoms, spin-polarised): 11 s (5×5×5 k-mesh, 5 steps) and 32 s (288 k-points, 9 steps) on 16 vCPUs (Intel Xeon).", "r²SCAN single point with band energies, 2 runs (28 atoms, 150 k-points, spin-polarised): 20 s (bands at 15 k-points) and 68 s (bands at 109 k-points) on 16 vCPUs (Intel Xeon).", "Together these used 93 vCPU-minutes."]}}